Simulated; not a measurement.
{"formula": "Y2RuPt3Ga4", "space_group": "P-4m2", "property": "Bader charges", "method": {"name": "r²SCAN, with Bader's analysis of the density", "program": "our DFT code", "known_error": "In our tests on over 100 crystals, our DFT code's and VASP's mean charges of an element differed by 0.01 e in the median, and by about 0.3 e at most, in perchlorates, where our DFT code's match a calculation with all the electrons."}, "notes": ["Sites are numbered by element in the order of the structure's list, and are given only where an element's atoms differ by 0.05 e or more.", "A Bader charge is not an oxidation state: in a salt it's usually smaller, and in an alloy it also counts how the atoms share the space.", "Our own script averages the atoms' charges, and gives any maximum of the density on a bond between two like atoms of a non-metal or metalloid to those atoms.", "Electrons between the atoms, as in an electride, count as an atom's unless the density has a maximum there.", "The values leave out spin–orbit coupling."], "structure": {"cell": {"a": 4.25, "c": 10.099}, "sites": [["Y", "2g", 0, 0.5, 0.2364], ["Ru", "1a", 0, 0, 0], ["Pt", "1b", 0.5, 0.5, 0], ["Pt", "2g", 0, 0.5, 0.6328], ["Ga", "1c", 0.5, 0.5, 0.5], ["Ga", "1d", 0, 0, 0.5], ["Ga", "2g", 0, 0.5, 0.8742]], "relaxed_in": "r²SCAN", "starting_structure": "a calculated one from the Alexandria database"}, "values": {"mean_charges_e": {"Y": 1.85, "Ru": -0.72, "Pt": -1.53, "Ga": 0.4}, "charges_of_unlike_sites_e": {"Pt1": -1.31, "Pt2": -1.64, "Ga1": 0.49, "Ga2": 0.5, "Ga3": 0.31}, "mean_basin_volumes_Å3": {"Y": 15.7, "Ru": 19.9, "Pt": 25.2, "Ga": 13.9}}, "ground_state": {"method": "r²SCAN", "program": "our DFT code", "energy_above_hull_meV_per_atom": 26, "magnetic_order": "none"}, "run_times": {"this_property": ["Our DFT code, r²SCAN single point with Bader charges (10 atoms, 486 k-points): 55 s on 4 vCPUs (AMD EPYC)."]}}